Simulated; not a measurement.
{"formula": "C38H28N2O8", "space_group": "P-1", "property": "electric field gradients and quadrupole couplings", "method": {"name": "r²SCAN+rVV10", "program": "dft", "known_error": "In our tests on 74 crystals, 83 quadrupole couplings of various elements lay typically 10% from the measured ones, and within 25% four times in five, though small ones can be far off."}, "notes": ["The gradients are for atoms at rest. Vzz is the tensor's principal value of largest size. A coupling is the size of eQVzz/h, for the isotope's tabulated quadrupole moment Q (Stone, IAEA, INDC(NDS)-0833, 2021). A site's number counts its element's sites in the structure's order.", "Our tests had no ²H, and no ¹⁴N in a molecule. Where water or a CH₃, NH₃ or NH₄ group turns, a measured coupling is an average, and can be far smaller.", "The remaining notes are on the crystal's structure and ground state.", "In a crystal of molecules, the gap in r²SCAN+rVV10 was typically 35 to 45% narrower than by G₀W₀ in our tests."], "caution": "Some of these results are doubtful; see the notes after them.", "structure": {"cell": {"a": 6.463, "b": 7.933, "c": 15.281, "alpha": 96.17, "beta": 101.5, "gamma": 102.23}, "sites": [["C", "2i", 0.0211, 0.1303, 0.1961], ["C", "2i", 0.0556, 0.4466, 0.193], ["C", "2i", 0.1008, 0.9892, 0.2206], ["C", "2i", 0.1404, 0.3017, 0.2291], ["C", "2i", 0.2338, 0.5665, 0.4439], ["C", "2i", 0.1897, 0.2735, 0.6512], ["C", "2i", 0.2205, 0.2697, 0.9911], ["C", "2i", 0.2473, 0.162, 0.5887], ["C", "2i", 0.3047, 0.0184, 0.2783], ["C", "2i", 0.2968, 0.1308, 0.0211], ["C", "2i", 0.3406, 0.3316, 0.2923], ["C", "2i", 0.3265, 0.4367, 0.6872], ["C", "2i", 0.4223, 0.1881, 0.3139], ["C", "2i", 0.4247, 0.6163, 0.4043], ["C", "2i", 0.4579, 0.3095, 0.8979], ["C", "2i", 0.476, 0.5071, 0.3369], ["C", "2i", 0.4367, 0.2194, 0.5601], ["C", "2i", 0.4603, 0.0761, 0.9863], ["C", "2i", 0.4571, 0.8285, 0.0762], ["H", "2i", 0.0088, 0.8568, 0.194], ["H", "2i", 0.0018, 0.6187, 0.547], ["H", "2i", 0.1345, 0.8903, 0.8507], ["H", "2i", 0.0382, 0.2344, 0.6719], ["H", "2i", 0.0907, 0.3114, 0.0163], ["H", "2i", 0.1882, 0.5045, 0.8904], ["H", "2i", 0.144, 0.033, 0.5614], ["H", "2i", 0.2262, 0.0669, 0.0709], ["H", "2i", 0.2828, 0.5229, 0.7367], ["H", "2i", 0.3706, 0.9085, 0.2958], ["H", "2i", 0.3296, 0.8595, 0.1067], ["H", "2i", 0.4218, 0.7889, 0.6388], ["H", "2i", 0.4804, 0.1387, 0.5084], ["H", "2i", 0.5198, 0.3826, 0.8488], ["O", "2i", 0.1189, 0.4054, 0.4189], ["O", "2i", 0.1328, 0.6085, 0.8675], ["O", "2i", 0.1507, 0.6008, 0.2139], ["O", "2i", 0.1901, 0.6721, 0.499], ["N", "2i", 0.2978, 0.3576, 0.93]], "relaxed_in": "r²SCAN+rVV10", "starting_structure": "a measured one from the Crystallography Open Database"}, "values": {"sites": {"C1": {"Vzz_1e21_V_per_m2": 3.38, "asymmetry": 0.15}, "C2": {"Vzz_1e21_V_per_m2": 3.54, "asymmetry": 0.85}, "C3": {"Vzz_1e21_V_per_m2": 3.12, "asymmetry": 0.01}, "C4": {"Vzz_1e21_V_per_m2": 1.82, "asymmetry": 0.73}, "C5": {"Vzz_1e21_V_per_m2": 3.68, "asymmetry": 0.79}, "C6": {"Vzz_1e21_V_per_m2": 3.65, "asymmetry": 0.05}, "C7": {"Vzz_1e21_V_per_m2": 3.01, "asymmetry": 0.67}, "C8": {"Vzz_1e21_V_per_m2": 2.9, "asymmetry": 0.1}, "C9": {"Vzz_1e21_V_per_m2": 3.64, "asymmetry": 0.03}, "C10": {"Vzz_1e21_V_per_m2": 3.01, "asymmetry": 0.08}, "C11": {"Vzz_1e21_V_per_m2": 2.8, "asymmetry": 0.4}, "C12": {"Vzz_1e21_V_per_m2": 2.63, "asymmetry": 0.18}, "C13": {"Vzz_1e21_V_per_m2": 2.95, "asymmetry": 0.18}, "C14": {"Vzz_1e21_V_per_m2": 1.64, "asymmetry": 0.89}, "C15": {"Vzz_1e21_V_per_m2": 3.28, "asymmetry": 0.71}, "C16": {"Vzz_1e21_V_per_m2": 2.87, "asymmetry": 0.36}, "C17": {"Vzz_1e21_V_per_m2": 3.44, "asymmetry": 0.16}, "C18": {"Vzz_1e21_V_per_m2": 3.33, "asymmetry": 0.37}, "C19": {"Vzz_1e21_V_per_m2": 3.04, "asymmetry": 0.1}, "H1": {"Vzz_1e21_V_per_m2": 2.86, "asymmetry": 0.04, "isotope": "2H", "quadrupole_coupling_size_MHz": 0.197, "highest_NQR_line_MHz": 0.15}, "H2": {"Vzz_1e21_V_per_m2": 2.13, "asymmetry": 0.18, "isotope": "2H", "quadrupole_coupling_size_MHz": 0.147, "highest_NQR_line_MHz": 0.117}, "H3": {"Vzz_1e21_V_per_m2": 2.91, "asymmetry": 0.04, "isotope": "2H", "quadrupole_coupling_size_MHz": 0.201, "highest_NQR_line_MHz": 0.153}, "H4": {"Vzz_1e21_V_per_m2": 2.86, "asymmetry": 0.04, "isotope": "2H", "quadrupole_coupling_size_MHz": 0.197, "highest_NQR_line_MHz": 0.15}, "H5": {"Vzz_1e21_V_per_m2": 2.75, "asymmetry": 0.07, "isotope": "2H", "quadrupole_coupling_size_MHz": 0.19, "highest_NQR_line_MHz": 0.146}, "H6": {"Vzz_1e21_V_per_m2": 1.74, "asymmetry": 0.1, "isotope": "2H", "quadrupole_coupling_size_MHz": 0.12, "highest_NQR_line_MHz": 0.093}, "H7": {"Vzz_1e21_V_per_m2": 2.88, "asymmetry": 0.05, "isotope": "2H", "quadrupole_coupling_size_MHz": 0.199, "highest_NQR_line_MHz": 0.152}, "H8": {"Vzz_1e21_V_per_m2": 2.85, "asymmetry": 0.07, "isotope": "2H", "quadrupole_coupling_size_MHz": 0.197, "highest_NQR_line_MHz": 0.151}, "H9": {"Vzz_1e21_V_per_m2": 2.85, "asymmetry": 0.07, "isotope": "2H", "quadrupole_coupling_size_MHz": 0.197, "highest_NQR_line_MHz": 0.151}, "H10": {"Vzz_1e21_V_per_m2": 2.83, "asymmetry": 0.04, "isotope": "2H", "quadrupole_coupling_size_MHz": 0.195, "highest_NQR_line_MHz": 0.148}, "H11": {"Vzz_1e21_V_per_m2": 2.86, "asymmetry": 0.07, "isotope": "2H", "quadrupole_coupling_size_MHz": 0.198, "highest_NQR_line_MHz": 0.152}, "H12": {"Vzz_1e21_V_per_m2": 2.8, "asymmetry": 0.07, "isotope": "2H", "quadrupole_coupling_size_MHz": 0.193, "highest_NQR_line_MHz": 0.148}, "H13": {"Vzz_1e21_V_per_m2": 2.89, "asymmetry": 0.04, "isotope": "2H", "quadrupole_coupling_size_MHz": 0.199, "highest_NQR_line_MHz": 0.152}, "H14": {"Vzz_1e21_V_per_m2": 2.76, "asymmetry": 0.06, "isotope": "2H", "quadrupole_coupling_size_MHz": 0.191, "highest_NQR_line_MHz": 0.146}, "O1": {"Vzz_1e21_V_per_m2": 12.4, "asymmetry": 0.08, "isotope": "17O", "quadrupole_coupling_size_MHz": 7.69, "highest_NQR_line_MHz": 2.3}, "O2": {"Vzz_1e21_V_per_m2": 12.4, "asymmetry": 0.1, "isotope": "17O", "quadrupole_coupling_size_MHz": 7.68, "highest_NQR_line_MHz": 2.3}, "O3": {"Vzz_1e21_V_per_m2": -15.0, "asymmetry": 0.07, "isotope": "17O", "quadrupole_coupling_size_MHz": 9.29, "highest_NQR_line_MHz": 2.78}, "O4": {"Vzz_1e21_V_per_m2": -12.7, "asymmetry": 0.48, "isotope": "17O", "quadrupole_coupling_size_MHz": 7.83, "highest_NQR_line_MHz": 2.25}, "N": {"Vzz_1e21_V_per_m2": -8.11, "asymmetry": 0.25, "Vzz_axis": "at 59° to its shortest bond (to C)", "isotope": "14N", "quadrupole_coupling_size_MHz": 4.01, "highest_NQR_line_MHz": 3.25}}}, "ground_state": {"method": "r²SCAN+rVV10", "program": "dft", "energy_above_hull_meV_per_atom": 195, "magnetic_order": "none"}, "notes_on_the_results": {"notes": ["By Löwdin's projections, N's p orbital along the axis of Vzz holds 1.54 electrons, and the two across it 1.17 each on average. These counts move charge from anions to cations, so they compare only between sites with like neighbours, and to about 0.03 electron. In our tests such counts followed large changes of a gradient, but not always those of about 10%.", "Where the asymmetry is near 1, Vzz's sign and axis say little.", "The remaining notes are on the crystal's structure and ground state.", "Its volume ends 8% smaller than in the measured structure from which it began. The calculation leaves out thermal and zero-point expansion."]}, "run_times": {"this_property": ["r²SCAN+rVV10 single point with electric field gradients (76 atoms, 60 k-points): 58 s on 16 vCPUs (Intel Xeon).", "r²SCAN+rVV10 single point (76 atoms, 60 k-points): 81 s on 16 vCPUs (Intel Xeon).", "Together these used 37 vCPU-minutes."]}}